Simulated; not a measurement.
{"formula": "CaZnAl2", "space_group": "Cmcm", "property": "orbital make-up of the electronic states", "method": {"name": "r²SCAN, with Löwdin's projections of the states", "program": "our DFT code", "known_error": "In our tests on 61 crystals, our DFT code and VASP agreed within 0.05 eV on a centre and 1 point on a share nine times in ten, but another choice of orbitals often changes a share by 10 to 60% of itself, and typically moves a centre by 0.1 eV, or by 0.3 for an early metal's d and 0.7 for a metal's p."}, "notes": ["Our DFT code projects the states on free atoms' orbitals, made orthogonal by Löwdin's method, and our own script averages over energy, so counts and shares are approximate.", "A shell's centre is the mean energy of the middle 80% of its filled states, over all its element's atoms, and its marks are the means around their 10% and 90% points. Its count includes its share of the bonds, so a formally empty shell has one too.", "In our tests against measurement (in arXiv:1505.05245 and arXiv:2007.11150), r²SCAN put the d states of Zn and Cd 1.6 to 3.2 eV too high.", "Energies are from the Fermi level, and states are counted down to −17 eV. A shell may have gaps between its marks, so its centre is a mean and needn't be a level. Weight in a distant band can pull a mark far out, and the centre too.", "Densities of states are of both spins, and are converged to about 5%, except beside narrow peaks and in dips. Those at the Fermi level are averaged over about 0.1 eV, so beside a steep edge they take in its tail.", "The rest of the states lies in shells that aren't named, such as most elements' outer s, or in no orbital, as between the atoms. Most metals' empty p shells aren't projected on, so their neighbours' counts and shares take in part of that weight.", "The empty d shell of Ca is projected on for the shares, and not for the counts.", "The d shell of Ca is wide enough to take in part of the neighbours' states, so its weight at the Fermi level can be too high."], "structure": {"cell": {"a": 4.289, "b": 16.492, "c": 9.19}, "sites": [["Ca", "4a", 0, 0, 0], ["Ca", "4c", 0, 0.1924, 0.25], ["Zn", "8f", 0, 0.355, 0.5254], ["Al", "4c", 0, 0.3917, 0.25], ["Al", "4c", 0, 0.5514, 0.25], ["Al", "8f", 0, 0.1947, 0.6024]], "relaxed_in": "r²SCAN", "starting_structure": "a calculated one from the Alexandria database"}, "values": {"filled_shells": {"Zn 3d": {"electrons_per_atom": 9.9, "centre_eV": -7.64, "lower_mark_eV": -7.8, "upper_mark_eV": -7.5}, "Al 3p": {"electrons_per_atom": 2.8, "centre_eV": -2.62, "lower_mark_eV": -6.7, "upper_mark_eV": -0.5}}, "states_at_the_fermi_level_per_eV_per_atom": 0.3, "mean_states_per_eV_per_atom_in_ranges_from_the_fermi_level": {"−1.5 to 0 eV": 0.44, "−0.3 to 0 eV": 0.33, "0 to 0.3 eV": 0.28, "0 to 1.5 eV": 0.32}, "shares_at_the_fermi_level_percent": {"Al 3p": 53, "Ca 3d": 28, "Zn 3d": 1, "the rest": 17}, "states_at_the_fermi_level_per_eV_per_atom_of_its_element": {"Ca 3d": 0.34, "Zn 3d": 0.009, "Al 3p": 0.32}}, "ground_state": {"method": "r²SCAN", "program": "our DFT code", "energy_above_hull_meV_per_atom": 40, "magnetic_order": "none"}, "notes_on_the_results": {"notes": ["Within 1.5 eV of the Fermi level the density of states, per eV and atom and averaged over about 0.1 eV, is highest (0.51) at −1.40 eV. Within 1.5 eV of the Fermi level it is lowest (0.23) at +0.70 eV."]}, "run_times": {"this_property": ["Our DFT code, r²SCAN single point with density of states, 2 runs (16 atoms, 324 k-points, 1,792-point k-mesh for the density of states): 48 to 63 s each on 16 vCPUs (AMD EPYC).", "Of these, the runs added for the analysis of the shells (methods run: r²SCAN) used 13 vCPU-minutes.", "Of these, the runs added for the analysis of the Fermi level (methods run: r²SCAN) used 17 vCPU-minutes.", "A calculation may also rest on runs that weren't added for it."]}}